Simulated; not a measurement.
{"formula": "Ag2RuO4", "space_group": "Pnma", "property": "Bader charges", "method": {"name": "r²SCAN, with Bader's analysis of the density", "program": "our DFT code", "known_error": "In our tests on over 100 crystals, our DFT code's and VASP's mean charges of an element differed by 0.01 e in the median, and by about 0.3 e at most, in perchlorates, where our DFT code's match a calculation with all the electrons."}, "notes": ["Sites are numbered by element in the order of the structure's list, and are given only where an element's atoms differ by 0.05 e or more.", "A Bader charge is not an oxidation state: in a salt it's usually smaller, and in an alloy it also counts how the atoms share the space.", "Our own script averages the atoms' charges, and gives any maximum of the density on a bond between two like atoms of a non-metal or metalloid to those atoms.", "The remaining notes are on the crystal's structure and ground state.", "r²SCAN can choose the wrong magnetic order, or give one to a crystal that really has none."], "caution": "The crystal's structure or ground state is in some doubt; see the notes after the results.", "structure": {"cell": {"a": 7.074, "b": 9.338, "c": 5.492}, "sites": [["Ag", "8d", 0.0372, 0.0764, 0.2237], ["Ru", "4c", 0.2543, 0.25, 0.7527], ["O", "4c", 0.0032, 0.25, 0.9185], ["O", "4c", 0.3531, 0.25, 0.0475], ["O", "8d", 0.2049, 0.0804, 0.6141]], "relaxed_in": "r²SCAN", "starting_structure": "a calculated one from the Open Quantum Materials Database"}, "values": {"mean_charges_e": {"Ag": 0.76, "Ru": 2.12, "O": -0.91}, "charges_of_unlike_sites_e": {"O1": -1.01, "O2": -0.85, "O3": -0.89}, "mean_basin_volumes_Å3": {"Ag": 16.6, "Ru": 10.6, "O": 11.7}}, "ground_state": {"method": "r²SCAN", "program": "our DFT code", "energy_above_hull_meV_per_atom": 0, "magnetic_order": "antiferromagnetic"}, "notes_on_the_results": {"notes": ["The remaining notes are on the crystal's structure and ground state.", "Without a U, the gap in r²SCAN of a compound with moments on an open d shell can be several times too narrow.", "The ground state leaves out spin–orbit coupling, which is strong on Ru, and can change or remove the moments, and with them the order and any gap."]}, "run_times": {"this_property": ["Our DFT code, r²SCAN single point with Bader charges (28 atoms, 120 k-points, spin-polarised): 1.7 min on 16 vCPUs (Intel Xeon)."]}}